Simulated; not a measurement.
{"material": "amorphous SiO₂/largely crystalline HfO₂ with an oxide layer of Tm", "family": "dipole layers between amorphous silica and largely crystalline hafnia", "design": {"dopant": "Tm", "codopant": null, "share": 50}, "added_cations_1e14_per_cm2": {"Tm": 7.26}, "method": "Learned potentials made this structure. NEP89 quenched the two films, and PET-MAD relaxed them, and then, with every mass set to 25 u, melted the middle of the stack at 5000 K, held it at 3200 K for 4.5 ps, cooled it to 1400 K in 9 ps and then to 100 K, and relaxed it. r²SCAN in our DFT code at 500 eV (PAW, Γ point, dipole correction) then relaxed it for up to 12 steps, towards 0.12 eV/Å. Atoms tagged 0 stayed where the potentials put them, and those tagged 2 moved as one body. The undoped stacks' and crystalline oxides' values were calculated beforehand in our DFT code, with the same PAW files. A threshold shift is the vacuum step of a blank, which is the same stack with a layer of HfO₂, less this stack's. The learned potential is poor for open 4f shells, so it melted Lu in place of Tm, and only the DFT relaxation tells the two apart. There Tm is trivalent, with its 4f electrons held in the core, so their levels are left out of the gap.", "check_against_measurements": "This method missed its check: for six elements, differences between mean shifts were 0.32 V off, where 0.25 was allowed and predicting no change gives 0.44. That supports a large change's direction, and not its size. The other quantities are unchecked. No measured shift was compared for Tm.", "limits": "There is no silicon channel, gate metal or fixed charge, and the layer was put at the interface by hand. The potentials have no explicit long-range electrostatics. PET-MAD's energies favour large dipoles more than r²SCAN's do, so it probably exaggerates differences between layers. The slab's free faces can set its gap. The melt's height is fixed by an assumed volume for each oxide, which the added thickness mostly repeats.", "note": "This is one small glass. Its step scatters from glass to glass by 0.6 to 1.2 V, depending on the layer, so only the mean of many is a prediction. A state's shares are as our DFT code divides it among the atoms, and another division would give other shares.", "caution": "Some of these results are doubtful; see the notes after them.", "zero_of_the_shifts": "The blank only adds HfO₂ to HfO₂, which should shift nothing, yet its vacuum step lies 0.26 ± 0.05 V from that of the stack with no layer, for an unknown cause. So the zero of these shifts is unsure by about that much, and those from the blank were mostly more negative than the measured ones.", "threshold_shift_of_all_cells_V": {"mean": -0.266, "standard_error": 0.083, "cells": 126, "mean_from_the_stack_with_no_layer": -0.01}, "r2SCAN": {"vacuum_step_hafnia_less_silica_eV": -1.391, "slab_gap_eV": 3.916, "highest_filled_state_shares": {"O": 0.95, "Si": 0.02, "Hf": 0.01, "Tm": 0.02}, "lowest_empty_state_shares": {"O": 0.51, "Si": 0.04, "Hf": 0.34, "Tm": 0.1}, "threshold_shift_V": -0.023, "largest_force_left_eV_per_angstrom": 0.119, "dopants": {"Tm": {"effective_coordination_number": 5.21, "oxygen_bond_angstrom": 2.205, "share_of_its_oxygens_on_Si": 0.38, "share_of_its_oxygens_on_Hf": 0.74}}, "Si_O_Si_bridges": 41, "oxygens_on_one_Si": 14, "O_O_bonds": 0}, "structure_from_the_learned_potentials": {"cell_angstrom": [10.5, 10.5, 29.0], "elements": "O O O O O Si Si O Si Si Si O Si Si O O O Si O Si Si O O Si Si Si O O O O O Si O O O O O O O O Si O O O Si O O O O O O O O Si O O O Si Si O Si Si Si O Si O Si O O O O O Hf O O O Hf O Hf O O O O O O O Hf O O O Hf Hf O O O O Hf O O O O O O Hf Hf O Hf O Hf O O Hf O O Hf Hf O O Hf O Hf O Hf O Hf O Hf O O Hf O Hf O O Hf O O O O O O O Hf Hf O O Tm O Tm Tm O O Tm O O Tm O Tm O Tm O Tm O O", "tags": "10101100000011110010110100110001001100111010000101011100101101001011011021122222121211221221222121211111111222211122211221121112221212122121121111111111111111111111", "positions_angstrom": [[8.491, 8.558, 11.658], [6.463, 9.793, 5.18], [9.142, 5.626, 12.703], [7.145, 3.904, 5.56], [7.24, 4.062, 11.834], [9.35, 0.756, 8.942], [5.062, 9.721, 6.018], [4.737, 3.018, 6.104], [2.286, 0.317, 6.097], [1.471, 7.931, 7.366], [6.609, 5.971, 8.453], [3.157, 4.156, 7.834], [1.658, 7.196, 10.257], [8.869, 4.295, 11.84], [1.392, 8.07, 8.937], [5.071, 3.741, 10.52], [5.326, 6.929, 8.078], [5.747, 4.28, 6.295], [5.09, 5.646, 12.365], [3.699, 2.698, 7.293], [9.952, 8.952, 11.109], [1.359, 5.8, 16.086], [3.79, 0.089, 5.461], [1.831, 4.342, 15.428], [8.681, 3.822, 6.128], [6.807, 9.943, 8.447], [9.824, 9.947, 9.822], [0.254, 9.81, 12.284], [4.597, 8.189, 5.908], [6.177, 4.528, 7.846], [0.676, 4.201, 8.472], [4.248, 2.447, 10.056], [8.748, 3.639, 7.748], [8.982, 10.395, 5.24], [9.588, 2.984, 12.411], [6.568, 5.894, 10.074], [1.889, 9.407, 6.809], [8.011, 6.479, 7.732], [9.852, 2.123, 9.63], [7.731, 0.771, 8.796], [2.153, 4.264, 9.131], [4.516, 2.015, 8.512], [3.416, 4.327, 15.121], [9.978, 0.842, 7.457], [9.97, 1.032, 5.841], [5.452, 10.163, 7.557], [8.366, 7.775, 5.418], [2.675, 3.001, 10.088], [2.732, 6.909, 7.114], [0.222, 7.519, 11.001], [0.962, 0.732, 5.233], [2.896, 9.549, 13.322], [4.736, 1.161, 10.977], [1.238, 9.538, 13.521], [9.45, 2.54, 5.481], [2.49, 1.681, 6.971], [2.802, 7.826, 11.126], [7.912, 9.303, 5.758], [5.823, 10.492, 11.333], [6.299, 9.671, 9.97], [9.066, 6.73, 6.472], [5.993, 4.861, 11.224], [4.341, 6.862, 6.769], [4.889, 5.607, 5.864], [3.12, 0.094, 14.654], [9.337, 5.275, 5.79], [9.746, 3.635, 9.033], [5.402, 9.171, 12.2], [0.046, 7.358, 6.802], [2.106, 5.65, 9.968], [9.262, 4.56, 10.252], [7.828, 9.237, 7.392], [9.567, 9.426, 22.28], [1.044, 4.745, 18.832], [4.058, 5.668, 20.08], [0.179, 0.676, 22.001], [6.898, 7.675, 23.371], [5.747, 2.426, 23.811], [4.307, 2.424, 22.291], [2.939, 9.417, 23.753], [3.073, 9.628, 15.948], [0.494, 5.926, 23.816], [1.149, 3.067, 16.214], [5.747, 5.929, 23.811], [8.54, 2.462, 15.122], [4.309, 0.781, 18.136], [6.899, 4.176, 23.376], [2.937, 5.92, 23.764], [0.814, 7.93, 17.328], [0.18, 4.174, 22.004], [9.564, 2.426, 22.283], [10.379, 9.421, 18.287], [2.902, 0.674, 21.806], [5.427, 4.174, 21.995], [2.938, 2.416, 23.77], [6.003, 5.895, 16.286], [9.565, 5.926, 22.279], [4.16, 2.474, 20.182], [0.495, 2.423, 23.82], [9.058, 4.036, 17.898], [6.885, 2.208, 19.512], [1.731, 2.286, 19.511], [6.461, 4.462, 18.494], [5.27, 2.534, 18.287], [4.902, 5.841, 18.275], [9.425, 9.352, 20.092], [5.019, 5.42, 14.532], [5.428, 7.672, 21.985], [4.31, 5.922, 22.29], [2.904, 7.662, 21.805], [8.186, 2.43, 23.748], [7.842, 7.85, 19.686], [8.899, 5.941, 15.88], [4.13, 9.534, 20.175], [1.647, 7.671, 23.39], [1.645, 4.171, 23.396], [8.155, 4.176, 21.792], [3.79, 7.371, 17.519], [2.446, 7.701, 16.091], [8.155, 0.68, 21.791], [6.896, 0.676, 23.374], [8.761, 7.881, 17.88], [8.172, 0.723, 19.686], [8.186, 9.426, 23.741], [2.685, 4.081, 19.721], [9.373, 2.492, 20.126], [3.014, 0.647, 19.717], [2.902, 4.164, 21.812], [0.496, 9.424, 23.818], [4.312, 9.422, 22.282], [6.908, 0.457, 12.536], [1.647, 0.672, 23.392], [1.4, 0.497, 14.391], [0.183, 7.676, 21.996], [8.058, 4.055, 19.662], [5.747, 9.426, 23.804], [8.187, 5.93, 23.743], [9.441, 0.693, 18.041], [8.157, 7.674, 21.789], [3.542, 6.942, 14.548], [8.885, 5.968, 19.917], [5.425, 0.676, 21.989], [7.318, 8.869, 13.145], [7.359, 7.59, 15.974], [0.871, 4.383, 14.091], [6.932, 9.71, 19.365], [7.589, 4.064, 16.219], [3.863, 4.028, 18.014], [0.212, 2.634, 18.147], [10.213, 6.031, 17.727], [0.939, 8.191, 14.36], [6.154, 7.266, 18.908], [10.25, 6.297, 14.244], [6.304, 9.078, 16.497], [6.25, 2.334, 16.601], [6.372, 1.827, 14.497], [8.523, 8.627, 14.677], [4.088, 7.666, 12.624], [4.316, 1.092, 14.492], [5.062, 9.204, 18.206], [1.533, 10.163, 18.852], [10.386, 2.424, 14.192], [6.237, 3.887, 14.411], [6.332, 7.336, 14.076]]}, "structure_after_r2SCAN": {"cell_angstrom": [10.5, 10.5, 29.0], "elements": "O O O O O Si Si O Si Si Si O Si Si O O O Si O Si Si O O Si Si Si O O O O O Si O O O O O O O O Si O O O Si O O O O O O O O Si O O O Si Si O Si Si Si O Si O Si O O O O O Hf O O O Hf O Hf O O O O O O O Hf O O O Hf Hf O O O O Hf O O O O O O Hf Hf O Hf O Hf O O Hf O O Hf Hf O O Hf O Hf O Hf O Hf O Hf O O Hf O Hf O O Hf O O O O O O O Hf Hf O O Tm O Tm Tm O O Tm O O Tm O Tm O Tm O Tm O O", "tags": "10101100000011110010110100110001001100111010000101011100101101001011011021122222121211221221222121211111111222211122211221121112221212122121121111111111111111111111", "positions_angstrom": [[8.5, 8.598, 11.592], [6.463, 9.793, 5.18], [9.079, 5.643, 12.674], [7.145, 3.904, 5.56], [7.237, 4.011, 11.77], [9.342, 0.772, 8.934], [5.062, 9.721, 6.018], [4.737, 3.018, 6.104], [2.286, 0.317, 6.097], [1.471, 7.931, 7.366], [6.609, 5.971, 8.453], [3.157, 4.156, 7.834], [1.637, 7.18, 10.252], [8.857, 4.318, 11.794], [1.408, 8.071, 8.938], [5.041, 3.784, 10.482], [5.326, 6.929, 8.078], [5.747, 4.28, 6.295], [5.126, 5.67, 12.319], [3.699, 2.698, 7.293], [9.968, 8.957, 11.048], [1.433, 5.892, 15.982], [3.79, 0.089, 5.461], [1.888, 4.446, 15.3], [8.681, 3.822, 6.128], [6.807, 9.943, 8.447], [9.836, 9.944, 9.762], [0.309, 9.828, 12.185], [4.597, 8.189, 5.908], [6.177, 4.528, 7.846], [0.676, 4.201, 8.472], [4.249, 2.462, 10.049], [8.748, 3.639, 7.748], [8.982, 10.395, 5.24], [9.624, 3.027, 12.334], [6.592, 5.907, 10.068], [1.889, 9.407, 6.809], [8.011, 6.479, 7.732], [9.845, 2.134, 9.629], [7.722, 0.782, 8.79], [2.152, 4.253, 9.131], [4.516, 2.015, 8.512], [3.473, 4.39, 15.005], [9.978, 0.842, 7.457], [9.97, 1.032, 5.841], [5.452, 10.163, 7.557], [8.366, 7.775, 5.418], [2.667, 2.988, 10.086], [2.732, 6.909, 7.114], [0.188, 7.493, 10.972], [0.962, 0.732, 5.233], [2.976, 9.631, 13.2], [4.774, 1.2, 10.977], [1.323, 9.607, 13.406], [9.45, 2.54, 5.481], [2.49, 1.681, 6.971], [2.742, 7.814, 11.165], [7.912, 9.303, 5.758], [5.875, 10.541, 11.315], [6.297, 9.676, 9.963], [9.066, 6.73, 6.472], [6.006, 4.86, 11.19], [4.341, 6.862, 6.769], [4.889, 5.607, 5.864], [3.205, 0.182, 14.528], [9.337, 5.275, 5.79], [9.745, 3.643, 9.027], [5.452, 9.246, 12.206], [0.046, 7.358, 6.802], [2.101, 5.642, 9.964], [9.254, 4.602, 10.215], [7.828, 9.237, 7.392], [9.639, 9.514, 22.133], [1.147, 4.809, 18.692], [4.148, 5.771, 19.953], [0.252, 0.764, 21.853], [6.971, 7.763, 23.224], [5.819, 2.514, 23.663], [4.38, 2.512, 22.144], [3.011, 9.505, 23.606], [3.17, 9.711, 15.821], [0.567, 6.014, 23.669], [1.218, 3.158, 16.076], [5.82, 6.017, 23.663], [8.622, 2.529, 15.0], [4.405, 0.877, 17.994], [6.972, 4.264, 23.229], [3.01, 6.008, 23.617], [0.909, 8.017, 17.241], [0.253, 4.262, 21.856], [9.636, 2.514, 22.136], [10.464, 9.532, 18.134], [2.974, 0.762, 21.658], [5.5, 4.262, 21.847], [3.011, 2.504, 23.622], [6.098, 5.954, 16.197], [9.638, 6.014, 22.132], [4.257, 2.562, 20.033], [0.568, 2.511, 23.673], [9.173, 4.084, 17.784], [6.978, 2.29, 19.362], [1.807, 2.398, 19.468], [6.563, 4.549, 18.369], [5.359, 2.631, 18.146], [4.992, 5.939, 18.157], [9.538, 9.448, 19.945], [5.091, 5.472, 14.456], [5.501, 7.76, 21.838], [4.382, 6.01, 22.143], [2.977, 7.75, 21.657], [8.258, 2.517, 23.601], [7.941, 7.938, 19.543], [8.978, 5.995, 15.809], [4.184, 9.625, 20.015], [1.72, 7.759, 23.242], [1.718, 4.259, 23.249], [8.227, 4.264, 21.644], [3.897, 7.471, 17.399], [2.528, 7.788, 15.991], [8.227, 0.768, 21.644], [6.968, 0.764, 23.226], [8.843, 7.968, 17.737], [8.248, 0.805, 19.537], [8.258, 9.514, 23.594], [2.782, 4.175, 19.583], [9.464, 2.556, 19.989], [3.104, 0.751, 19.561], [2.975, 4.251, 21.665], [0.568, 9.511, 23.67], [4.384, 9.51, 22.135], [7.004, 0.5, 12.47], [1.72, 0.76, 23.244], [1.48, 0.571, 14.269], [0.255, 7.764, 21.848], [8.158, 4.129, 19.52], [5.82, 9.514, 23.656], [8.259, 6.018, 23.596], [9.484, 0.773, 17.879], [8.229, 7.762, 21.641], [3.62, 7.001, 14.49], [8.994, 6.05, 19.774], [5.498, 0.764, 21.842], [7.376, 8.899, 13.109], [7.447, 7.623, 15.904], [0.922, 4.508, 13.968], [7.017, 9.786, 19.242], [7.689, 4.14, 16.123], [3.958, 4.132, 17.875], [0.317, 2.667, 18.041], [10.309, 6.107, 17.629], [1.04, 8.28, 14.276], [6.267, 7.352, 18.756], [10.261, 6.419, 14.127], [6.444, 9.182, 16.341], [6.348, 2.4, 16.484], [6.493, 1.906, 14.38], [8.666, 8.55, 14.556], [4.15, 7.71, 12.572], [4.403, 1.174, 14.35], [5.159, 9.296, 18.049], [1.599, 10.396, 18.575], [10.489, 2.5, 14.098], [6.323, 3.965, 14.337], [6.383, 7.376, 13.998]]}, "notes_on_the_results": {"known_limit": "Where our DFT code holds a lanthanide's 4f shell in the core, it uses pslibrary's PAW files with an added f projector. That projector was set by agreement with VASP, so a repeat in VASP isn't wholly independent. "}, "run_times": ["melt and quench of 2 cells with the learned potential PET-MAD, 64 runs (164 atoms): 2,026 to 4,630 s each on 4 vCPUs (AMD EPYC, Intel Xeon).", "r²SCAN relaxation in our DFT code, 127 runs (164 atoms): 117 to 1,345 s each on 16 vCPUs (AMD EPYC, Intel Xeon).", "HSE06 single point in our DFT code, 4 runs (164 atoms): 503 to 930 s each on 16 vCPUs (AMD EPYC, Intel Xeon)."]}